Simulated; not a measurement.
{"formula": "Sr2CuRhO6", "space_group": "I4/m", "property": "optical response and colour of a metal", "method": {"name": "r²SCAN", "program": "dft", "known_error": "In our tests on 21 metals, its reflectance near 633 nm missed the measured one by 4 percentage points in the median, but by 19 to 28 in copper, TiN and AuAl₂, and in an earlier test by 38 in VN."}, "notes": ["The spectrum is that of independent particles, without local fields or spin–orbit coupling. The free electrons' damping isn't calculated, but taken as 0.1 eV. The transitions between bands are smeared by 0.1 eV, and their lifetimes, which would smooth peaks and dips, are left out.", "A reflectance is a flat surface's at normal incidence, and the colour is that of its mirror reflection in daylight. They and ε are means over polarisations. The film is free-standing and has that mean ε, and the sunlight is AM1.5G. The sphere is far smaller than the wavelength, and a value for a range is a mean over photon energy. The dip is the lowest clear local minimum from 390 to 750 nm, and its place is only rough.", "These are the figures of the magnetic order that is given, and can change much with that order. The plasma energy and colour can be far off if the moments are false.", "The lowest plasmon is taken as the first energy at which ε₁ rises through zero with an ε₂ under 2, or under 5 if that zero is sharp. The strongest peak of energy loss can lie far higher.", "The remaining notes are on the crystal's structure and ground state.", "Without a U, r²SCAN can turn an insulating oxide or halide with moments into a metal.", "r²SCAN can give a metal moments that are too large, or that the real one lacks, and can choose the wrong order."], "caution": "The crystal's structure or ground state is in some doubt; see the notes after the results.", "values": {"unscreened_plasma_energy_of_free_electrons_eV": 2.01, "least_unscreened_plasma_energy_over_polarisations_eV": 1.71, "polarisation_of_plasmon_and_onset": "along c", "lowest_plasmon_eV": 4.9, "interband_onset_eV": null, "width_of_clear_window_above_plasmon_eV": 0.0, "reflectance_percent": {"450 nm": 14, "550 nm": 39, "633 nm": 45, "650 nm": 44}, "permittivity_at_633_nm": {"ε1": -1.0, "ε2": 10}, "dip_in_reflectance": {"wavelength_nm": 460, "reflectance_percent": 13}, "interband_ε2": {"0.5 eV": 17, "0.75 eV": 13, "1 eV": 14, "1.25 eV": 10, "1.5 eV": 12, "2 eV": 9.3, "3 eV": 4.4, "5 eV": 2.1}, "plasmonic_quality_−ε1/ε2_at_633_nm": 0.1, "colour_CIELAB": {"L*": 67, "a*": 2, "b*": 34, "C*": 35}, "sunlight_absorbed_by_an_opaque_piece_percent": 62, "daylight_through_a_10_nm_film_percent": 57, "width_of_hyperbolic_range_eV": 0.0, "absorption_of_a_small_sphere_in_water_um2_per_um3": {"400 to 700 nm": 22, "700 to 1350 nm": 9.1}, "mean_interband_ε2_from_800_to_2500_nm": 13}, "structure": {"cell": {"a": 5.436, "c": 8.094}, "sites": [["Sr", "4d", 0, 0.5, 0.25], ["Cu", "2a", 0, 0, 0], ["Rh", "2b", 0, 0, 0.5], ["O", "4e", 0, 0, 0.2597], ["O", "8h", 0.2037, 0.2999, 0]], "relaxed_in": "r²SCAN", "starting_structure": "a calculated one from the Open Quantum Materials Database"}, "ground_state": {"method": "r²SCAN", "program": "dft", "energy_above_hull_meV_per_atom": 25, "magnetic_order": "ferromagnetic"}, "notes_on_the_results": {"notes": ["The free electrons' plasma energy is 2.01 eV (1.7 across c and 2.5 along c). The plasmon is given for light polarised along c, where the crystal conducts best. That polarisation's ε₁ first rises through zero at 1.23 eV, but with an ε₂ of 7.7 that is too damped to count as a plasmon. The lowest zero that is sharp, or has little loss, is the plasmon at 4.90 eV. By axis, the lowest plasmons are: none under 8 eV (a zero at 0.39 eV is too damped) across c and 4.90 eV (a zero at 1.23 eV is too damped) along c.", "Up to 8 eV, the mean ε₂ of the transitions between bands has a local peak of 9.0 at 3.3 eV. For light polarised along c, the ε₂ of the transitions between bands is already over 1 at 0.3 eV, the lowest energy that is looked at, so no onset is given. It is over 1 at the plasmon, so no clear window, in which it would stay under 1, opens there.", "At 633 nm, depending on the polarisation, it reflects 44% across c and 47% along c, a contrast of 3 points.", "Between 0.5 and 5 eV, a small sphere of it in water absorbs with its most prominent peak at 4.80 eV, where its cross-section for each volume is 73 μm² per μm³ and ε is −0.11 + 3.4i. The sphere's plasmon needs ε₁ near −3.5 and a small ε₂.", "From 0.40 eV to 1.22 eV, ε₁ is negative for one polarisation and positive for another, and that is the widest of several such stretches. But to count as hyperbolic it has to be larger in size than ε₂ in both, and no such range is 0.05 eV wide. Within that stretch it comes nearest at 0.68 eV, where ε is 9.7 + 13i across c and −12 + 20i along c.", "The remaining notes are on the crystal's structure and ground state.", "The crystal's relaxation began in space group P-1 with 10 atoms in the primitive cell, and ended within 0.03 Å of the higher symmetry of space group I4/m.", "The Cu and Rh ions lie on a symmetry axis and, by a rough count from the net moment, may have their d level partly filled. Uniform strains that split it led to no clearly lower state, but no run started from a Jahn–Teller distortion that alternates from ion to ion. So r²SCAN could have missed a gap that needs such a distortion, or an order of the orbitals or charges.", "The ground state leaves out spin–orbit coupling, which is strong on Rh, and can change or remove the moments, and with them the order and any gap."]}, "run_times": {"this_property": ["r²SCAN single point with independent-particle optics (10 atoms, 784 k-points, 392-point k-mesh for the optics, 102 bands, k·p interpolation between the k-points, spin-polarised): 37 s on 16 vCPUs (AMD EPYC)."]}}